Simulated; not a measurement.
{"formula": "Ni4Rh3Cu", "space_group": "I4/mmm", "property": "orbital make-up of the electronic states", "method": {"name": "r²SCAN, with Löwdin's projections of the states", "program": "our DFT code", "known_error": "In our tests on 61 crystals, our DFT code and VASP agreed within 0.05 eV on a centre and 1 point on a share nine times in ten, but another choice of orbitals often changes a share by 10 to 60% of itself, and typically moves a centre by 0.1 eV, or by 0.3 for an early metal's d and 0.7 for a metal's p."}, "notes": ["Our DFT code projects the states on free atoms' orbitals, made orthogonal by Löwdin's method, and our own script averages over energy, so counts and shares are approximate.", "A shell's centre is the mean energy of the middle 80% of its filled states, over all its element's atoms, and its marks are the means around their 10% and 90% points. Its count includes its share of the bonds, so a formally empty shell has one too.", "Energies are from the Fermi level, and states are counted down to −12 eV. A shell may have gaps between its marks, so its centre is a mean and needn't be a level. Weight in a distant band can pull a mark far out, and the centre too.", "Densities of states are of both spins, and are converged to about 5%, except beside narrow peaks and in dips. Those at the Fermi level are averaged over about 0.1 eV, so beside a steep edge they take in its tail.", "The rest of the states lies in shells that aren't named, such as most elements' outer s, or in no orbital, as between the atoms. Most metals' empty p shells aren't projected on, so their neighbours' counts and shares take in part of that weight.", "The remaining notes are on the crystal's structure and ground state.", "r²SCAN can give a metal moments that are too large, or that the real one lacks, and can choose the wrong order."], "caution": "The crystal's structure or ground state is in some doubt; see the notes after the results.", "structure": {"cell": {"a": 3.664, "c": 14.436}, "sites": [["Ni", "8g", 0, 0.5, 0.1239], ["Rh", "2a", 0, 0, 0], ["Rh", "4e", 0, 0, 0.2524], ["Cu", "2b", 0, 0, 0.5]], "relaxed_in": "r²SCAN", "starting_structure": "a calculated one from the Alexandria database"}, "values": {"filled_shells": {"Ni 3d": {"electrons_per_atom": 8.7, "centre_eV": -2.24, "lower_mark_eV": -4.3, "upper_mark_eV": -0.7}, "Rh 4d": {"electrons_per_atom": 8.3, "centre_eV": -3.04, "lower_mark_eV": -5.4, "upper_mark_eV": -0.7}, "Cu 3d": {"electrons_per_atom": 9.7, "centre_eV": -2.98, "lower_mark_eV": -4.5, "upper_mark_eV": -1.4}}, "states_at_the_fermi_level_per_eV_per_atom": 0.8, "mean_states_per_eV_per_atom_in_ranges_from_the_fermi_level": {"−1.5 to 0 eV": 1.6, "−0.3 to 0 eV": 0.89, "0 to 0.3 eV": 0.94, "0 to 1.5 eV": 0.73}, "shares_at_the_fermi_level_percent": {"Ni 3d": 50, "Rh 4d": 37, "Cu 3d": 3, "the rest": 10}, "states_at_the_fermi_level_per_eV_per_atom_of_its_element": {"Ni 3d": 0.8, "Rh 4d": 0.78, "Cu 3d": 0.21}}, "ground_state": {"method": "r²SCAN", "program": "our DFT code", "energy_above_hull_meV_per_atom": 41, "magnetic_order": "ferromagnetic"}, "notes_on_the_results": {"notes": ["Within 1.5 eV of the Fermi level the density of states, per eV and atom and averaged over about 0.1 eV, is highest (2.08) at the lower end of that range. Within 1.5 eV of the Fermi level it is lowest (0.27) at the upper end of that range.", "The remaining notes are on the crystal's structure and ground state.", "The ground state leaves out spin–orbit coupling, which is strong on Rh, and can change or remove the moments, and with them the order and any gap."]}, "run_times": {"this_property": ["Our DFT code, r²SCAN single point with density of states (8 atoms, 10×10×10 k-mesh, 19×19×19 k-mesh for the density of states, spin-polarised): 44 s on 16 vCPUs (AMD EPYC)."]}}